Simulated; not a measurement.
{"formula": "Y2Ag5Zn12", "space_group": "R-3m", "property": "electric field gradients and quadrupole couplings", "method": {"name": "r²SCAN", "program": "dft", "known_error": "In our tests on 74 crystals, 83 quadrupole couplings of various elements lay typically 10% from the measured ones, and within 25% four times in five, though small ones can be far off."}, "notes": ["The gradients are for atoms at rest. Vzz is the tensor's principal value of largest size. A coupling is the size of eQVzz/h, for the isotope's tabulated quadrupole moment Q (Stone, IAEA, INDC(NDS)-0833, 2021). A site's number counts its element's sites in the structure's order."], "caution": "Some of these results are doubtful; see the notes after them.", "structure": {"cell": {"a": 9.115, "c": 13.192}, "sites": [["Y", "6c", 0, 0, 0.3422], ["Ag", "6c", 0, 0, 0.1035], ["Ag", "9d", 0.5, 0, 0.5], ["Zn", "18f", 0.3031, 0, 0], ["Zn", "18h", 0.1597, 0.8403, 0.489]], "relaxed_in": "r²SCAN", "starting_structure": "a calculated one from the Alexandria database"}, "values": {"sites": {"Y": {"Vzz_1e21_V_per_m2": 0.56, "asymmetry": 0.0}, "Ag1": {"Vzz_1e21_V_per_m2": 7.05, "asymmetry": 0.0}, "Ag2": {"Vzz_1e21_V_per_m2": 2.2, "asymmetry": 0.84}, "Zn1": {"Vzz_1e21_V_per_m2": 3.5, "asymmetry": 0.93, "Vzz_axis": "at right angles to c", "isotope": "67Zn", "quadrupole_coupling_size_MHz": 10.3, "highest_NQR_line_MHz": 2.76}, "Zn2": {"Vzz_1e21_V_per_m2": 1.27, "asymmetry": 0.54, "Vzz_axis": "at 86° to its shortest bond (to Zn)", "isotope": "67Zn", "quadrupole_coupling_size_MHz": 3.74, "highest_NQR_line_MHz": 1.07}}}, "ground_state": {"method": "r²SCAN", "program": "dft", "energy_above_hull_meV_per_atom": 32, "magnetic_order": "none"}, "notes_on_the_results": {"notes": ["At Zn2, a coarser mesh of k-points changes the gradient by 6%.", "At Y, Ag1 and Ag2, a coarser mesh of k-points may change the gradient by up to a quarter, or by 0.04 × 10²¹ V/m² where it is small.", "Where the asymmetry is near 1, Vzz's sign and axis say little."]}, "run_times": {"this_property": ["r²SCAN single point with electric field gradients, 2 runs (19 atoms): 22 s (7×7×7 k-mesh) and 51 s (720 k-points) on 16 vCPUs (Intel Xeon)."]}}